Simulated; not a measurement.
{"what": "Modifying a surface, as before an etch: added HF, on Si(100)-(2×1), with one H on each dimer atom", "coverage": "4 HF molecules in the cell, which is 3.4 per nm², or 1/2 for each (1×1) cell of the unreconstructed face", "series": "The coverage changes, through 1, 2, 3, 4 and 6 in the cell.", "method": "Plane-wave PAW DFT in our DFT code, with a smooth cutoff centred on 570 eV, a Γ-centred 3×3 mesh, a dipole correction, and Gaussian smearing of 0.02 eV, extrapolated to zero. Slabs and gases were relaxed in r²SCAN+rVV10. RPBE, rev-vdW-DF2 and HSE06 are single points on the r²SCAN+rVV10 structures and lattice, and of those only rev-vdW-DF2 has dispersion. The cell keeps the untreated lattice, so a modified layer can be strained. Energies have no zero-point, thermal or spin–orbit terms, and none is a barrier. Each slab's energy had a search for lower electronic states, spin-polarised ones included (a lighter one in HSE06). Each gas is the lowest of a few shapes, in each functional's own lowest spin, which needn't be the measured ground state.", "starting_surface": "H₂₄Si₅₆, over 118.2 Å². The slab was cut from the bulk crystal, with 7 atomic layers and an H-capped back. The lowest 2 layers and their H are held. This is the flat monohydride, whereas a wafer that was last cleaned in HF is rougher and richer in H.", "search": "Basin hopping with short anneals, on the learned potentials PET-MAD-XS and PET-MAD-S (1.6), which have no spin, tried 9,176 structures, with the added atoms on the surface, in its bonds and beneath it. From the lowest, 400 more were tried on another learned potential. In at least one round the lowest there didn't count, as part of its layer had come off or stood too high. The lowest structures on like materials, at a lower coverage (repeated at other sites), at a neighbouring coverage (after a further search) and with other added elements were also tried here, first on a learned potential. The structure shown was missed by this coverage's own search, and made from the lowest with another element in the added one's place. The surface's own atoms could move, but none was added or lost. A structure didn't count if a molecule had come off (but for a hydride that hydrogen bonds hold), if two like added atoms had bonded, if one lay among the held atoms, or if it stood over 6 Å above the starting top. DFT calculated 21 of them and relaxed 14, with PET-MAD-S choosing the optimiser's steps. The lowest in this cell needn't be the real surface's form, nor one that it can reach.", "known_errors": "This kind's check against measurements passed for structures, and missed for energies and levels. In r²SCAN+rVV10, 25 bond lengths of adatoms on metals, Si and Ge were off by a mean 1.3% (0.03 Å), and the commonest site was right in all 30 layers, though for I on Ni(100) the lowest structure was a rebuilt one, and not the measured overlayer. It overbound H, O, Cl and I on metals by a mean 12% of the bond to the free atom (0.41 eV in 14 cases, against a mark of 8%), and by 28% in the four with a halogen. On those 14, rev-vdW-DF2 erred by 12% and RPBE by 5%. They take the lowest calculated coverage, which can be below the measured one. In r²SCAN+rVV10, eight changes of a work function, ionisation energy or electron affinity were off by a mean 38% (0.51 eV, against a mark of 25%), and 11 of 12 measured signs were right. The largest error was 87% (2.6 eV), for O on diamond, where the search found a rebuilt layer that the real surface needn't have. No binding energy was checked on a semiconductor. Against nine measured enthalpies of reactions among main-group gases, the bare electronic energies were off by a mean 2% (0.16 eV) in r²SCAN+rVV10, 8% in RPBE, 5% in rev-vdW-DF2 and 2% in HSE06. Against four of tungsten's fluorides, which also lack spin–orbit coupling, r²SCAN+rVV10 overbound by a mean 7% (0.9 eV). Removal energies haven't been checked against measurements, and aren't etch rates. They can jump by several eV between coverages, with how well the hole heals. Of about 1,600 whose remaining atoms another calculation also reached, a fifth were over 10% lower with the rest in its lowest known form. RPBE's removal energies can be far below the others'. In one test each on Si, TiN and HfO₂, relaxing the slabs in RPBE at its own volume raised them by 1, 5 and 19% (up to 0.65 eV), which closed under a fifth of that difference. A second search, twice as hard and from another seed, ended over 0.05 eV a cell above or below the first in 3 of 78 plain overlayers, and in 33 of 76 rebuilt layers. Those 33 differed by a median 3% of the mean reaction energy (0.04 eV), and four by over 10%. On the same structures and one k-point, VASP differed from our DFT code by a mean 0.7% in both 173 reaction energies (0.01 eV) and 100 removal energies (0.03 eV). Lower structures can still have been missed. A rebuilt layer's shift of levels depends on the structure that its search ended in, which all the methods share. In 76 such layers a second search moved it by a mean 22% (0.24 eV) in r²SCAN+rVV10, and by up to 2 eV, with a change of sign. It moved 78 plain overlayers' shifts by a mean 4%, and seven of those by 0.05 to 0.5 eV.", "lowest_structure_in_r²SCAN+rVV10": "Back bonds broken in the cell: 4. Added atoms that lie beneath a neighbour: 0. Atoms other than H, N, O, S and halogens that lie over 1.2 Å from the starting places that they best match: 1 Si (up to 4.3 Å; 1 lifted by over 1.5 Å, and at most 2.2). Still whole: 0 of the 4 HF.", "reaction_energies_eV (negative is downhill)": [{"reaction": "HF(g) → HF(surface, split or whole)", "mean_from_the_starting_surface": {"r²SCAN+rVV10": -1.37, "RPBE": -0.9, "rev-vdW-DF2": -1.24, "HSE06": -1.12}, "methods_on_its_sign": "they agree", "mean_from_3_to_4_in_the_cell": {"r²SCAN+rVV10": -1.23, "RPBE": -0.74, "rev-vdW-DF2": -1.12, "HSE06": -0.96}}], "taking_off_an_atom": {"about": "The energy to take one atom of the surface into the gas, alone or with ligands from within 5 Å. PET-MAD-S ranked up to 12 unlike atoms that have enough within that reach, mostly with only their own and the nearest others, and DFT relaxed what the easiest of those left behind. That had no further search, so each value is an upper bound on its reaction's energy in this cell. A lone atom was taken from a modified site. Bonds and moves are net changes, since a like atom can drop into the hole. Only these products were tried.", "from_this_surface": [{"leaves_as": "SiF₃(g)", "its_unpaired_electrons_in_r²SCAN+rVV10": 1, "energy_eV": {"r²SCAN+rVV10": 3.12, "RPBE": 2.56, "rev-vdW-DF2": 3.09, "HSE06": 2.97}, "methods_on_the_sign": "they agree", "bonds_cut": {"Si–Si": 1}, "its_ligands": "It had 3 of its 3 ligands already.", "atoms_tried": 3, "largest_move_of_the_rest_Å": 1.62}, {"leaves_as": "SiF₂(g)", "its_unpaired_electrons_in_r²SCAN+rVV10": 0, "energy_eV": {"r²SCAN+rVV10": 2.22, "RPBE": 1.52, "rev-vdW-DF2": 1.83, "HSE06": 1.9}, "methods_on_the_sign": "they agree", "bonds_cut": {"Si–Si": 1, "Si–F": 1}, "net_bonds_gained_by_the_rest": {"Si–F": 1}, "its_ligands": "It had 2 of its 2 ligands already.", "atoms_tried": 6, "largest_move_of_the_rest_Å": 1.93}], "from_the_starting_surface": [{"leaves_as": "SiH(g)", "its_unpaired_electrons_in_r²SCAN+rVV10": 1, "energy_eV": {"r²SCAN+rVV10": 6.92, "RPBE": 6.04, "rev-vdW-DF2": 6.48, "HSE06": 6.86}, "methods_on_the_sign": "they agree", "bonds_cut": {"Si–Si": 3}, "its_ligands": "It had 1 of its 1 ligand already.", "atoms_tried": 3, "largest_move_of_the_rest_Å": 1.04, "with_the_rest_in_its_lowest_known_form": {"about": "Another calculation reached a lower structure of the remaining atoms, by taking SiI off the surface with H replaced by I (1 in the cell). Getting there from this one may take several hops, which weren't calculated.", "energy_eV": {"r²SCAN+rVV10": 6.76, "RPBE": 5.9, "rev-vdW-DF2": 6.31, "HSE06": 6.73}}}]}, "the_modified_layer": {"about": "All in r²SCAN+rVV10, as means over each group. For the surface's own atoms, two numbers are the values before and after the modification. Bonds are judged by distance. A back bond joins two of the starting surface's atoms, other than H and terminal groups, and counts as broken once it's 25% longer or another atom has gone into it. ICOHP (more negative for a stronger covalent bond, and not a bond energy) and the bond order ICOBI come from our DFT code's own, still provisional projection, and compare only between bonds of the same elements. Bader's charges are left out where their basins are in doubt. Löwdin's depend on the projection, and show only trends.", "added_atoms": [{"atoms": "4 F, bonded to 1 Si", "height_over_those_Å": 0.62, "Bader_charge_e": -0.87, "Löwdin_charge_e": -0.48, "F–Si": {"length_Å": 1.59, "ICOHP_eV": -8.5, "ICOBI": 0.67}}, {"atoms": "4 H, bonded to 1 Si", "height_over_those_Å": 0.62, "Bader_charge_e": -0.66, "Löwdin_charge_e": -0.07, "H–Si": {"length_Å": 1.488, "ICOHP_eV": -6.05, "ICOBI": 0.93}}], "lowest_and_highest_added_atom_over_the_starting_top_Å": [-1.68, 1.89], "mean_distance_to_the_nearest_like_added_atom_Å": {"F": 3.41, "H": 3.69}, "the_surface's_atoms": [{"atoms": "1 Si, bonded to 1 F of the added atoms", "rise_Å": 0.09, "Bader_charge_e": [0.68, 1.49], "change_of_Löwdin_charge_e": 0.66, "back_bonds_an_atom": {"before": 3.0, "kept": 2.0, "broken": 1.0}, "kept_back_bonds": {"to": "Si", "length_Å": [2.356, 2.346], "ICOHP_eV": [-5.49, -5.69], "ICOBI": [0.941, 0.915]}}, {"atoms": "1 lifted Si, bonded to 3 F of the added atoms", "rise_Å": 2.23, "Bader_charge_e": [0.68, 2.12], "change_of_Löwdin_charge_e": 1.55, "back_bonds_an_atom": {"before": 3.0, "kept": 1.0, "broken": 2.0}, "kept_back_bonds": {"to": "Si", "length_Å": [2.408, 2.331], "ICOHP_eV": [-5.06, -6.12], "ICOBI": [0.921, 0.878]}}, {"atoms": "4 Si, bonded to 1 H of the added atoms", "rise_Å": 0.09, "Bader_charge_e": [0.51, null], "change_of_Löwdin_charge_e": 0.13, "back_bonds_an_atom": {"before": 3.2, "kept": 2.2, "broken": 1.0}, "kept_back_bonds": {"to": "Si", "length_Å": [2.358, 2.336], "ICOHP_eV": [-5.47, -5.61], "ICOBI": [0.936, 0.953]}}], "broken_back_bonds_in_the_cell": 4}, "levels_eV": {"about": "The edges are the highest filled and lowest empty levels on the mesh, from the vacuum over the top face. The whole slab's are often states of its untreated back, so the upper half's take only levels with a third or more of their weight above about the starting slab's middle, and can jump by 1 eV or more as a level crosses that share. They are a thin slab's, which may be surface states, and aren't the bulk's ionisation energy or electron affinity.", "edges": {"r²SCAN+rVV10": {"before": {"whole_slab": [-5.22, -3.77], "upper_half": [-5.22, -3.77]}, "after": {"whole_slab": [-5.82, -4.23], "upper_half": [-5.82, -4.23]}}, "HSE06": {"before": {"whole_slab": [-5.46, -3.59], "upper_half": [-5.46, -3.59]}, "after": {"whole_slab": [-6.11, -4.07], "upper_half": [-6.11, -4.07]}}}, "rise_of_the_vacuum_level_over_the_held_atoms'_potential": {"r²SCAN+rVV10": 0.59, "RPBE": 0.56, "rev-vdW-DF2": 0.57, "HSE06": 0.63}}, "other_structures": {"others_that_r²SCAN+rVV10_relaxed_to_within_0.01_to_0.2_eV_a_cell": 3}, "structure": {"about": "Relaxed in r²SCAN+rVV10, in Cartesian Å, and without its 48 deepest atoms.", "cell": [[10.872, 0.0, 0.0], [0.0, 10.872, 0.0], [0.0, 0.0, 30.0]], "added": ["F 5.72 7.52 14.23", "F 5.37 9.94 13.58", "F 3.45 8.28 13.43", "F 9.83 3.81 11.81", "H 7.05 1.11 11.68", "H 1.17 7.12 11.67", "H 3.92 9.80 11.38", "H 8.81 6.03 10.66"], "others": ["Si 5.00 8.46 13.18", "H 2.84 5.28 12.35", "H 5.25 2.81 12.34", "H 2.28 0.44 12.26", "H 8.71 10.32 12.22", "H 10.36 8.77 12.20", "H 0.67 2.04 12.09", "H 6.76 6.86 11.31", "Si 8.01 0.13 11.10", "Si 0.19 8.08 11.08", "Si 10.81 2.79 11.04", "Si 5.70 7.87 11.03", "Si 2.86 10.77 11.00", "Si 3.20 4.92 10.95", "Si 4.88 3.19 10.95", "H 7.51 4.80 10.67", "Si 6.79 9.52 9.76", "Si 9.49 1.36 9.73", "Si 4.11 6.73 9.73", "Si 9.60 6.87 9.73", "Si 1.37 9.53 9.71", "Si 6.67 4.04 9.71", "Si 1.40 4.05 9.71", "Si 4.01 1.42 9.69", "Si 5.43 0.02 8.40", "Si 2.73 8.13 8.40", "Si 8.17 8.18 8.39", "Si 8.11 2.71 8.39", "Si 0.03 5.45 8.38", "Si 10.86 0.01 8.37", "Si 5.46 5.46 8.30", "Si 2.66 2.69 8.27"]}, "run_times": ["r²SCAN+rVV10 relaxation of the starting surface in our DFT code, with other functionals' single points (80 atoms): 309 s on 16 vCPUs (AMD EPYC).", "r²SCAN+rVV10 relaxations of a gas in our DFT code, with other functionals' single points, 4 runs (2 to 4 atoms): 303 to 1,851 s each on 8 vCPUs (AMD EPYC).", "relaxations with the treatment undone, on the learned potential PET-MAD-S (1.6): 23 s on 16 vCPUs (Intel Xeon 6975P-C).", "r²SCAN+rVV10 relaxations of the surfaces that products leave behind, in our DFT code, with other functionals' single points, 2 runs (78 to 84 atoms): 731 to 2,445 s each on 16 vCPUs (AMD EPYC).", "HSE06 single points in our DFT code, from r²SCAN+rVV10's states (80 atoms): 49 s on one H200.", "a look for atoms to remove, on the learned potential PET-MAD-S (1.6), 2 runs: 27 to 48 s each on 16 vCPUs (AMD EPYC, Intel Xeon).", "basin hopping on the learned potentials PET-MAD-XS and PET-MAD-S (1.6), 3 runs (88 atoms): 994 to 1,345 s each on 16 vCPUs (AMD EPYC, Intel Xeon).", "random changes to structures, with no calculation, 2 runs: 4 to 9 s each on 4 vCPUs (AMD EPYC).", "relaxations with a learned potential, and not DFT, 6 runs (88 atoms): 1 to 28 s each on one shared H100.", "r²SCAN+rVV10 relaxations of a coverage's candidates in our DFT code, with other functionals' single points, 2 runs (88 atoms): 590 to 1,618 s each on 16 vCPUs (AMD EPYC, Intel Xeon).", "HSE06 single points in our DFT code, from r²SCAN+rVV10's states (88 atoms): 68 s on one H100."]}